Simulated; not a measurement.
{"formula": "GaN", "space_group": "P6_3mc", "property": "point defect", "of": {"defect": "Fe on Ga's site"}, "method": {"name": "DD-RSH-CAM supercell at one k-point, with the atoms relaxed from where r²SCAN left them after a search in PBEsol, and corrected for its size, with r²SCAN's changes of energy in a larger supercell of 140 atoms", "program": "VASP 6.6.1, with our DFT code for the band gap and the permittivities, and pydefect 0.10.1 for the correction", "known_error": "Only four levels of V to Ni in semiconductors were checked, which were 0.5 eV from measured ones on average and up to 1.2; those tests had no larger supercell and no relaxation in the hybrid. This method failed a later check on 3d metals on a host atom's site, though it would have passed without the cases in Ge. It missed 4 of 13 measured levels, and we allowed at most a fifth. With each missed one put at a band edge, it was off by 27% of the gap on average, and a guess of mid-gap by 28%. That leaves out 32 more, which it hadn't settled or hadn't been run for. Of the 8 in hosts other than Ge it missed 1, and was off by 19%, against that guess's 23%."}, "notes": ["Charges from +3 to −3 were calculated, in a supercell of 72 atoms whose images lie 9.5 Å apart. There, at one mean-value k-point, away from Γ, VASP relaxed 37 defect structures with PBEsol, and then, with r²SCAN, the best at each charge that the defect held. A relaxation stops, often at its first step in the second functional, once it is predicted to gain under 4 meV more in the first or 8 meV in the second, and that gain is counted. One that runs out of steps may have up to 50 meV left. The size correction (after Kumagai and Oba) uses a static permittivity of 9.6 to 10.6 by axis.", "Where Fe has a partly filled d or f shell, its levels are less sure, since its starting structures and spins are r²SCAN's, and a hybrid too can misplace such a shell.", "Only the nearest neighbours are listed, so longer bonds may be left out.", "The remaining notes are on the crystal's structure and ground state.", "The gap in r²SCAN is typically 20 to 30% too narrow, by our tests."], "values": {"host_band_gap_eV": 3.63, "stable_charges": [1, 0, -1], "transition_levels": [{"charges": "+1/0", "above_valence_band_eV": 0.17, "below_conduction_band_eV": 3.46}, {"charges": "0/-1", "above_valence_band_eV": 3.32, "below_conduction_band_eV": 0.31}], "capture_of_a_carrier": {"charge_before": -1, "captures": "hole", "zero_phonon_line_eV": 3.32, "relaxation_energy_eV": 0.61, "mean_phonon_energy_meV": 80, "huang_rhys_factor": 7.7, "classical_barrier_to_nonradiative_capture_eV": 3.0, "emission_peak_if_radiative_eV": 2.71, "emission_width_at_300_K_eV": 0.55}}, "measured": ["Measured on GaN (wurtzite, P63mc): defect level below the conduction band 0.7 eV (for Fe, deep acceptor).", "Measured on GaN (P63mc): defect level below the conduction band 0.5 eV (for Fe, acceptor-like trap, approximate).", "Measured on GaN (P63mc): defect level below the conduction band 0.58 eV (for Fe, acceptor, Ga site, electron trap E3, DLTS)."], "structure": {"cell": {"a": 3.183, "c": 5.183}, "sites": [["Ga", "2b", "1/3", "2/3", 0], ["N", "2b", "1/3", "2/3", 0.3768]], "relaxed_in": "r²SCAN", "starting_structure": "a calculated one from the Materials Project"}, "ground_state": {"method": "r²SCAN", "program": "our DFT code", "energy_above_hull_meV_per_atom": 0, "magnetic_order": "none"}, "notes_on_the_results": {"notes": ["VASP then relaxed the perfect cell and six of the defect's structures in DD-RSH-CAM, on the same lattice. The perfect cell's atoms hardly moved. The valence-band top is the perfect cell's highest level, moved by r²SCAN's step from its k-point to the true top, and the gap of 3.6 eV is DD-RSH-CAM's by our DFT code. DD-RSH-CAM's share of exact exchange falls from 100% at short range to 18% at long range, which is the inverse of the crystal's electronic permittivity, and is half way between at 0.3 Å.", "With r²SCAN, VASP also relaxed the states that are stable or nearly so in a larger supercell, of 140 atoms whose images lie 12.2 Å apart, and corrected them likewise. That changed their energies by −0.07 eV at +3, +0.04 eV at +2, +0.09 eV at +1, +0.04 eV at 0 and 0.00 eV at −1. DD-RSH-CAM wasn't run in that cell, and its energies at those charges are given the same changes.", "As the Fermi level rises through the gap, the defect's charge goes from +1 to 0, then −1. (+1/0) lies 0.17 eV above the valence-band top and 3.46 eV below the conduction-band bottom. (0/−1) lies 3.32 eV above the valence-band top and 0.31 eV below the conduction-band bottom.", "Counting from the valence-band top, the study from r²SCAN's energies, in HSE06's gap of 3.2 eV, has (+2/+1) at 0.15 eV; (+1/0) at 0.53 eV; (0/−1) at 3.03 eV. That puts (+2/+1) 3.05 eV, (+1/0) 2.67 eV and (0/−1) 0.16 eV below HSE06's conduction-band bottom.", "At a charge of −1, with four unpaired electrons and 97% of the atoms' spin on one Fe, it has 4 N at 2.03 to 2.07 Å, where Ga had 4 N at 1.95 Å. At a charge of 0, with five unpaired electrons and 90% of the atoms' spin on one Fe, it has 4 N at 1.97 Å, where Ga had 4 N at 1.95 Å. At a charge of +1, with four unpaired electrons and 85% of the atoms' spin on one Fe, it has 4 N at 1.94 to 1.98 Å, where Ga had 4 N at 1.95 Å.", "In DD-RSH-CAM some of the charge is in a band at a charge of +3, +2 and −3, so those are left out.", "The defect's own relaxation in DD-RSH-CAM gained 0.11 eV at +1, 0.00 eV at 0 and 0.19 eV at −1.", "At a charge of −1 the defect can capture a hole from the valence-band top, which frees 3.32 eV. The atoms then move, by 0.8 amu^½ Å in mass-weighted distance, and give 0.61 eV to phonons, so the emission peaks at 2.71 eV. Of that relaxation, 0.19 eV is the correction for the cell's size, mostly for the ions' polarisation beyond it. The motion and its forces are only those within the cell. By the forces that set off that motion, the phonons' mean energy is 80 meV, and so the Huang–Rhys factor is 7.7. That makes the band 0.52 eV wide at half its height in the cold, and 0.55 eV at 300 K. The two states' parabolas cross 3.0 eV up, which is the classical barrier to capture without light. Any error in DD-RSH-CAM's gap passes into these energies. Stiff modes rule the phonons' mean energy, so the Huang–Rhys factor is a lower bound. This isn't the light of a transition within Fe's own d or f shells, which wasn't calculated. This hybrid's light wasn't checked against measurement."]}, "run_times": {"this_property": ["Our DFT code, r²SCAN DFPT permittivity and Born charges with their ground state (4 atoms, 486 k-points, 486-point k-mesh for the density and further k-points of its own for the field's response): 12 s on 4 vCPUs (Intel Xeon).", "Our DFT code, RPA@r²SCAN dielectric matrix at one q-point with its ground state (4 atoms, 18 k-points, 408 empty bands, 150 eV screening cutoff): 4 s on 4 vCPUs (AMD EPYC).", "Our DFT code, DD-RSH-CAM single point (4 atoms, 245 k-points): 9 s on 16 vCPUs (AMD EPYC).", "Our DFT code, r²SCAN single point (4 atoms, 245 k-points): 5 s on 4 vCPUs (AMD EPYC).", "Our DFT code, HSE06 single point (4 atoms, 245 k-points): 9 s on 16 vCPUs (AMD EPYC).", "Our DFT code, r²SCAN single point with band energies (4 atoms, 486 k-points, bands at 4 k-points): 3 s on 4 vCPUs (AMD EPYC).", "Our DFT code, r²SCAN DFPT Γ-point phonons, permittivity and Born charges with their ground state (4 atoms, 486 k-points, 486-point k-mesh for the density and further k-points of its own for the field's response): 17 s on 4 vCPUs (AMD EPYC).", "pydefect, finite-size charge corrections, 52 runs: 2 to 3 s each on 4 vCPUs, summing to 1.8 min.", "Its runs, timed or not, include those on the perfect crystal, and the semilocal search for the defect's structures."]}}